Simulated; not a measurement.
{"film": "IrAl", "face": "IrAl(110)", "precursor": "Ir(Me-amd)(CO)2", "co_reactants": ["Al(CH3)2Cl", "H2"], "abbreviations": {"HMe-amd": "N,N'-dimethylacetamidine, C4H10N2", "Me-amd": "N,N'-dimethylacetamidinate, C4H9N2"}, "about": "A calculated cycle of thermal atomic layer deposition (ALD), in growth on one face of the film itself, so it says nothing of nucleation on another material. Its values are calculated, and use a measurement only where they say so. The precursor and the process may never have been tried, and volatility wasn't calculated. * marks an adsorbed species, (g) a gas and (s) a solid. Formulas show which atoms are joined, and no multiple bonds.", "caveat": "In rev-vdW-DF2's tests of this slab with Cl, CO and an adatom, a finer k-mesh than the energies' moved an energy of adsorption by up to 0.04 eV (2.2%), a wider cell (where the site was the same) by 0.02 eV (1.0%), and more held layers by 0.08 eV (4.1%), where the percentages are of those energies' mean size.", "series": ["Thermal ALD on IrAl(110) with Al(CH3)2Cl and then H2, in which the metal's precursor changes", "Thermal ALD on IrAl(110) from Ir(Me-amd)(CO)2, in which the co-reactant changes", "Thermal ALD from Ir(Me-amd)(CO)2 and Al(CH3)2Cl and then H2, in which the film or its face changes"], "conditions": "Ir(Me-amd)(CO)2 at 10 Pa for 2 s, then Al(CH3)2Cl at 100 Pa for 10 s, then H2 at 100 Pa for 10 s, each followed by 5 s in vacuum. Single Al(CH3)2Cl units are in equilibrium with larger molecules, which are taken to land as such units with no barrier.", "method": {"slab": "The slab was cut from the crystal at rev-vdW-DF2's lattice (a = 3.006 Å), and is 6.5 Å thick, with its lowest 50% of atoms held and Al and Ir outermost. In rev-vdW-DF2 it had the lowest surface energy, by only 1 to 3%, of 8 endings of 5 low-index faces that aren't polar, each in its smallest cell, at chemical potentials midway between those of the film's equilibria with its two neighbouring solids.", "dft": "Plane-wave PAW DFT in our DFT code. Each adsorbed fragment and each step was calculated alone on a slab about 11 to 14 Å wide. Learned potentials proposed poses and paths, and rev-vdW-DF2 gave the structures and the adsorbates' harmonic vibrations. r²SCAN+rVV10, optB88-vdW and RPBE are single points on those. optB88-vdW is close kin to rev-vdW-DF2, so their agreement shows little. RPBE has no dispersion, and can leave a molecule unbound on those structures, which acts as a false barrier to its landing, so its kinetics means little for bulky precursors.", "network": "The steps were listed by rule: the loss of each ligand, the scissions of small fragments, chosen transfers of H and of ligands, and the ways to volatile products. A step outside that list may be faster. A metal complex or silane that any of our cycles doses is taken only in the pose in which it lands, even where a step makes it on the face. Some have a form that is lower by 0.2 to about 2 eV, so such a step can be far too slow. A larger ligand breaks down only by the one or two routes that a rough search with the learned potential PET-MAD found easiest, and takes H in one order. That choice matters: for one Ru precursor, adding other cycles' carbon fragments cut the growth 7 to 600 times, and the precursor's own deposition thousands of times. The co-reactant by itself runs on all this cycle's steps, which depend on the precursor's ligands, so its own deposit, and whether growth counts as self-limited, can differ greatly between cycles on one face.", "rates": "Harmonic transition-state theory, on the adsorbates' own modes less a saddle's lowest, with those under 50 cm⁻¹ raised to that, and ideal gases with their full entropy. There's no tunnelling, and equivalent paths count once. Diffusion and a molecule's landing in its adsorbed state are assumed to have no barrier. An atom joins or leaves a solid, with no barrier, as a bare adatom. On a flat face a lone one usually lies well above the solid, so the last ligand may leave more easily at a real step or island. A metal atom can also do so with one of the face's O, as at a kink, and in a further run with one halogen. Either can give etching, which may or may not be real. Where DFT's layers of a compound film's own elements, or of Al or Zn, gather into islands, atoms also pass straight between those and the solids, which can speed etching as well as growth, though a step's values are a lone adatom's. Other atoms first have to leave theirs.", "simulation": "Our own mean-field rate equations, with 15 sites a nm² and nothing fitted to measurements, ran from the clean face for up to 100 cycles. Residues can go on building up for thousands, so even a growth that isn't marked as still changing may later fall, or stop. By-products never return, one with a metal, Si or B but no C or H leaves no faster than its vapour pressure in that functional allows (where it isn't also a reactant, and the calculated solids and 100 Pa of O2 can make it up; RPBE's is often many powers of ten above the others', and can give false etching), and the face keeps its structure. In a cycle, residues stay on top and block the face, and a solid that their chemical potentials favour is only noted. The precursor was also run by itself, on the steps that all its cycles on this face share, and once more with its metal's carbides, nitrides, oxides and phosphides free to grow and one atomic layer of the film within reach. Any carbon of its own can also become graphite, with no barrier, in a third such run, and in no other. In those three its own O, and its N except on a nitride, are crowded as its other fragments are. No other solid has a surface of its own, so the model can miss the growth of an oxide that ends a real window. The cycles ended sooner only where they repeated exactly, or were very slow to integrate. Any others are marked as still changing if their deposit varied by over 5% plus 0.005 atoms a nm² in the last 30, unless they swing. A swing's mean can depend on the time steps. The metal and each calculated compound of the film's two elements can grow, with no barrier to nucleation or to mixing, though a bare metal atom reaches a compound only through its pure solid, and one atomic layer of the earlier film can react in each cycle, or in the whole of a reactant's run by itself. Many windows rest on that depth. Bare foreign adatoms that are under 1e-20 a site name no solid, unless the face also holds islands of them, or bare carbon chains. A gas whose solids weren't calculated is assumed to have another halide's vapour pressure: IrCl3 takes IrI3's. In rev-vdW-DF2 at 300 °C, 37 pairs of one metal's like chlorides, bromides and iodides, of which at least one was under 100 Pa, differed by a mean 0.8 powers of ten (6% of the free energy of vaporisation), and Mo's and Rh's fluorides by up to 4.", "crowding": "A fragment's binding weakens as in DFT's layers of it, or of one with the same two or more atoms other than H, and steeply beyond the densest, which a small cell can make too sharp for a large ligand. Any other, and NH3, is raised by the layer's spreading pressure times its van der Waals footprint, and if it's volatile by at most its binding. Any attraction in DFT's layers is left out, unless single atoms gather into islands. A gas with a calculated vapour pressure counts as volatile above 1e-4 Pa, a sharp switch that can itself start or stop the growth. Only this cycle's own layers lend their curves, so another cycle on this face may crowd the same fragment differently. A molecule that may lie on top of the layer takes almost no room, so one that evaporates slowly can pile up past a layer. A metal complex's saddle is raised as its reactants are, and any other by the mean of its two sides. There are no hydrogen bonds between unlike species, so NH3 and H2O are hindered too much. In 5678 of our rev-vdW-DF2 calculations of a fragment or a saddle in a layer of another, made after this rule was chosen, the mean rise was 0.52 eV, and 0.80 eV by this rule, whose mean error was 0.50 eV (77% of the rises' mean size). 40% of those layers were of O, CO, Cl or F, and 75% on pure metals. A full layer can jam, since a step's products need their whole size in it, which can give a false lack of growth. Growth can be very sensitive to those sizes: making one residue 7% smaller cut one cycle's a hundredfold, and giving fragments that differ only in H their own sizes, in place of one, moved some onsets by over 200 K, in several functionals alike. The model also assumes that H crowds only H, that bare metal atoms crowd only each other, that a co-reactant's own O, N, halogen, Si, B, Al or Zn species crowd only each other (but for O beside a halide or oxide precursor), and that all the rest crowd each other. In DFT's layers those groups do crowd each other. The assumption stands in for a real layer's defects and for reactions on top of it, so the groups' amounts can add up to more than a real face holds. One further run has a single group. Where a layer was calculated in two cells, and its lone fragment binds more strongly in the wider one than in the narrower, that gain is left out, as is any smaller repulsion."}, "checks_against_measurements": ["This model missed our pass mark against published processes (70% of each outcome right, and temperatures within 50 K, better than guessing their median and 75% in order). So did an earlier version, whose cases guided its changes. It ran at its own doses, on flat faces, and is fitted to no case, but wasn't built blind to any. Growth counted, self-limited or not, at any temperature that the paper tried, unless one foreign solid stayed favoured. The figures are rev-vdW-DF2's. Its new cases are too few for a pass. Of 6 processes that grew the metal, it grew it in 3, but all of those are just old cases with one more dose. In 6 that grew an oxide or a nitride, it grew no metal, but nothing else either. For 7 precursors, its temperatures of decomposition were a mean 219 K from the published ones (42% of the absolute temperature; +162 K with its sign), or 120 K (23%; +40 K) if their carbon can become graphite, against 85 K for guessing their median. Many of the published ones are only upper bounds, and one is disputed. On the old cases, which are no test of the changes, it grew the metal in 19 of the 24 that did (RPBE in 4, and rev-vdW-DF2 in 2 if every adsorbate crowds every other), and wrongly in 3 of the 11 that didn't. It was off by 78 K (16%; +58 K) in 18 lowest reported temperatures of growth, against 47 K for guessing, and by 267 K (50%; +255 K) in 8 of decomposition, or 126 K (24%; +37 K) with graphite, against 86 K. Temperatures outside 50 to 650 °C count as those ends, and without graphite 9 of the 15 precursors didn't decompose below 650 °C. Most of the processes that grew the metal burn the ligands of Ru, Rh or Ir, and none confirms the model's growth from a chloride, or of a silicide or an aluminide.", "Against the tabulated enthalpies of 26 whole reactions of 12 precursors (halides, carbonyls and RuO₄), for each molecule of precursor, the mean absolute error was 1.57 eV (47% of the mean size) in rev-vdW-DF2, 1.59 (47%) in r²SCAN+rVV10, 1.94 (57%) in optB88-vdW and 1.76 (52%) in RPBE. Every one was too far uphill in every method, so the methods' spread doesn't show this error. VASP repeated three of them in all but RPBE, and was a further 0.05 to 0.36 eV uphill (2% to 13% of the error). In rev-vdW-DF2, 93 differences between them of over 0.3 eV (5.1 on average) were 15% off, and 95% had the right sign. So rev-vdW-DF2 missed our pass mark (0.5 eV and 15%). For 3 that burn two precursors' ligands, the mean absolute error was 5.53 eV (8.9% of the mean size) in rev-vdW-DF2, 4.46 (7.1%) in r²SCAN+rVV10, 5.67 (9.1%) in optB88-vdW and 4.88 (7.8%) in RPBE. So rev-vdW-DF2 missed our pass mark (the same).", "Against 15 barriers of small molecules on Ru, Rh, Ir and NiAl, derived from measurements (three are those of functionals that match molecular beams, one of them RPBE), the mean absolute error was 0.41 eV (46% of the mean size) in rev-vdW-DF2, 0.50 (55%) in r²SCAN+rVV10, 0.35 (39%) in optB88-vdW and 0.16 (18%) in RPBE. On average rev-vdW-DF2 put the 7 from the gas 0.56 eV (77%) too low, the 5 splittings on the surface 0.29 eV (31%) too low and the 3 recombinations 0.28 eV (22%) too high. In rev-vdW-DF2, 29 differences between them of over 0.2 eV (0.87 on average) were 58% off, and 86% had the right sign. So rev-vdW-DF2 missed our pass mark (0.2 eV and 25%, with differences under 50% off and 85% right in sign). RPBE met it. Trends between faces are barely tested. No measured case had a halogen, a precursor or a large ligand, or was on Mo or a silicide.", "Against 9 binding energies of H, O and small molecules on Ru, Rh and Ir, derived from measurements, the mean absolute error was 0.33 eV (29% of the mean size) in rev-vdW-DF2, 0.49 (43%) in r²SCAN+rVV10, 0.33 (29%) in optB88-vdW and 0.29 (25%) in RPBE. In rev-vdW-DF2, all of them were too strong. RPBE's error is mostly that of NH₃ and two alkanes, which it binds too weakly or not at all. In rev-vdW-DF2, 7 differences between them of over 0.2 eV (0.61 on average) were 25% off, and 100% had the right sign. So rev-vdW-DF2 missed our pass mark (0.2 eV and 25%, with differences under 50% off and 85% right in sign). Trends between faces are barely tested. No measured case had a halogen, a precursor or a large ligand, or was on Mo or a compound."], "this_network": {"fragments": 100, "steps": {"with a saddle": 153, "with no saddle on their lowest proposed path": 3, "with an estimated top": 5, "dropped, since a fragment of theirs falls apart by itself": 1, "left out for want of a value": 1}, "layers": 22, "left_out": ["HCl* + O* → OH* + Cl*"]}, "how_steps_are_given": "Each functional's list is the reaction energy and the barrier (electronic, in eV), and log10 of the rate constant per second at 200, 300 and 400 °C. All are for the bare face, and count from reactants that lie apart, so crowding changes them. A rate is the constant times each reactant's coverage, and a landing's is for one site at its dose's pressure. The bonds and the prefactor are rev-vdW-DF2's, and the prefactor goes with the electronic barrier at 300 °C. The lists of fastest steps rank only scissions, chosen transfers and desorption, and not additions or most other reverse steps, which may be faster.", "cycle": {"simulation": "rev-vdW-DF2's at 125 °C", "outcome": "self-limited growth, off the film's composition, with solid Al2O3 favoured", "its mean cycle's balance for each Ir atom, to two figures, without traces but with side reactions, which an endless supply of gas can make huge": "Ir(Me-amd)(CO)2(g) + 0.09 Al(CH3)2Cl(g) → 0.99 Ir(s) + 0.93 CH3NC(CH3)NCH2(g) + 0.056 C2H4(g) + 2 CO(g) + 0.45 H2(g) + 0.061 CH4(g)", "doubt": "For its gases to leave at 125 °C, the model's crowding has to weaken their binding: CH3NC(CH3)NCH2's by at least 1.2 eV. On a real face they may stay, or react in another way.", "route": "One closed route along that cycle's net flows, for one unit of Ir. Others run beside it, so its net reaction needn't be the balance. On balance this route takes up no Al(CH3)2Cl and H2.", "net": {"reaction": "Ir(Me-amd)(CO)2(g) → Ir(s) + CH3NC(CH3)NCH2(g) + 2 CO(g) + 1/2 H2(g)", "electronic energy, and free energy at 200, 300 and 400 °C with each gas at 1 bar, in eV": {"rev-vdW-DF2": [2.55, 0.64, 0.3, -0.04], "r²SCAN+rVV10": [2.72, 0.8, 0.46, 0.12], "optB88-vdW": [2.55, 0.63, 0.29, -0.05], "RPBE": [2.53, 0.61, 0.27, -0.07]}, "agreement": "The functionals agree on the sign at 300 °C, where they differ by up to 0.19 eV, or 58% of its mean size.", "by_other_methods": {"about": "Enthalpy at 298 K, partly from measurement. The gases and the solid's free atoms are in each method, in Gaussians, with rev-vdW-DF2's vibrations. The atoms condense by their elements' measured enthalpies of sublimation (CRC Handbook, 2000), and a compound forms from its elements in rev-vdW-DF2. It has no spin–orbit coupling, whose lowering of a heavy atom would put deposition further downhill. No rate or simulation uses it. Against the tabulated enthalpies of 12 reductions of gaseous halides and oxides by H₂, the mean absolute error was 0.46 eV (20% of the mean size) in ωB97M-V, 0.55 (23%) in ωB97M(2) and 0.35 (15%) in CCSD(T). So ωB97M-V missed our pass mark (0.5 eV and 15%). On the 26 reactions by which the slabs' methods were checked, the mean absolute error was 0.72 eV (21% of the mean size) in ωB97M-V, 0.85 (25%) in ωB97M(2) and 0.32 (9.4%) in CCSD(T). On the 3 that burn ligands, the mean absolute error was 1.68 eV (2.7% of the mean size) in ωB97M-V, 1.68 (2.7%) in ωB97M(2) and 0.32 (2.1%) in CCSD(T) (on the 1 that gave a value). No scored case had Rh or Ir.", "enthalpy_at_25_°C_eV": {"CCSD(T)": 2.01, "ωB97M-V": 1.7, "ωB97M(2)": 2.52}}}, "doses": [{"dose": "Ir(Me-amd)(CO)2", "sum": "Ir(Me-amd)(CO)2(g) + 2 CO* → Ir(CO)2* + CH3NC(CH3)NCH2(g) + 2 CO(g) + 1/2 H2(g)", "steps": [{"step": "Ir(Me-amd)(CO)2(g) → Ir(Me-amd)(CO)2*", "rev-vdW-DF2": [-3.05, 0.0, 3.6, 3.6, 3.6], "r²SCAN+rVV10": [-3.48, 0.0, 3.6, 3.6, 3.6], "optB88-vdW": [-3.04, 0.0, 3.6, 3.6, 3.6], "RPBE": [-0.93, 0.0, 3.6, 3.2, 2.2]}, {"step": "Ir(Me-amd)(CO)2* → Ir(CH3NC(CH3)NCH2)(CO)2* + H*", "rev-vdW-DF2": [-0.12, 0.65, 8.5, 9.4, 10.1], "r²SCAN+rVV10": [-0.2, 0.59, 9.2, 10.0, 10.6], "optB88-vdW": [0.03, 0.8, 6.9, 8.2, 9.0], "RPBE": [-0.15, 0.54, 9.7, 10.4, 11.0], "bonds_at_the_saddle": "C–H 1.79 Å", "log10_prefactor": 15.2}, {"step": "Ir(CH3NC(CH3)NCH2)(CO)2* → Ir(CO)2* + CH3NC(CH3)NCH2*", "rev-vdW-DF2": [-0.66, 0.48, 7.3, 8.2, 8.8], "r²SCAN+rVV10": [-0.68, 0.56, 6.5, 7.5, 8.2], "optB88-vdW": [-0.78, 0.45, 7.7, 8.5, 9.1], "RPBE": [-0.76, 0.68, 5.2, 6.5, 7.4], "bonds_at_the_saddle": "Ir–N 2.79 Å", "log10_prefactor": 12.4}, {"step": "CH3NC(CH3)NCH2* → CH3NC(CH3)NCH2(g)", "rev-vdW-DF2": [2.9, 2.9, -10.4, -5.2, -1.6], "r²SCAN+rVV10": [3.21, 3.21, -13.7, -7.9, -3.9], "optB88-vdW": [2.87, 2.87, -10.2, -5.0, -1.4], "RPBE": [1.44, 1.44, 5.1, 7.6, 9.3], "log10_prefactor": 20.3}, {"step": "CO* → CO(g)", "times": "2", "rev-vdW-DF2": [2.19, 2.19, -6.7, -2.8, -0.1], "r²SCAN+rVV10": [2.42, 2.42, -9.0, -4.7, -1.7], "optB88-vdW": [2.11, 2.11, -5.8, -2.0, 0.6], "RPBE": [1.85, 1.85, -3.1, 0.2, 2.5], "log10_prefactor": 16.5}, {"step": "2 H* → H2*, with no saddle by assumption", "times": "1/2", "note": "Many starts of H2* fell apart as they relaxed on the learned potential PET-MAD, so the simulation lets it split and rejoin with no saddle, beside any path that has one. DFT didn't test that.", "reaction_energy_eV": {"rev-vdW-DF2": 1.2, "r²SCAN+rVV10": 1.43, "optB88-vdW": 1.09, "RPBE": 1.04}}, {"step": "H2* → H2(g)", "times": "1/2", "rev-vdW-DF2": [0.04, 0.04, 11.7, 11.6, 11.5], "r²SCAN+rVV10": [0.04, 0.04, 11.7, 11.6, 11.5], "optB88-vdW": [0.06, 0.06, 11.5, 11.5, 11.4], "RPBE": [-0.01, 0.0, 12.2, 12.0, 11.9], "log10_prefactor": 11.9}]}, {"dose": "H2", "sum": "Ir(CO)2* → Ir(s) + 2 CO*", "steps": [{"step": "Ir(CO)2* → Ir(CO)* + CO*", "rev-vdW-DF2": [0.03, 0.57, 6.6, 7.6, 8.3], "r²SCAN+rVV10": [0.0, 0.54, 6.9, 7.8, 8.5], "optB88-vdW": [0.04, 0.63, 5.9, 7.1, 7.8], "RPBE": [0.02, 0.74, 4.8, 6.1, 7.0], "bonds_at_the_saddle": "Ir–C 2.59 Å", "log10_prefactor": 12.6}, {"step": "Ir(CO)* → Ir* + CO*", "rev-vdW-DF2": [0.16, 0.66, 5.6, 6.8, 7.7], "r²SCAN+rVV10": [0.14, 0.62, 6.0, 7.2, 8.0], "optB88-vdW": [0.18, 0.73, 4.9, 6.2, 7.2], "RPBE": [0.21, 0.85, 3.6, 5.1, 6.2], "bonds_at_the_saddle": "Ir–C 2.38 Å", "log10_prefactor": 12.6}, {"step": "Ir* → Ir(s)", "reaction_energy_eV": {"rev-vdW-DF2": -1.71, "r²SCAN+rVV10": -1.82, "optB88-vdW": -1.55, "RPBE": -1.53}}]}]}, "competing_reactions": {"fastest_steps_of_each_reactant_and_ligand": {"Ir(Me-amd)(CO)2*": [{"step": "Ir(Me-amd)(CO)2* → Ir(CO)2* + Me-amd*", "rev-vdW-DF2": [-0.37, 0.19, 10.6, 10.9, 11.2], "r²SCAN+rVV10": [-0.43, 0.18, 10.8, 11.1, 11.3], "optB88-vdW": [-0.33, 0.25, 9.9, 10.4, 10.7], "RPBE": [-0.66, 0.18, 10.7, 11.0, 11.3], "bonds_at_the_saddle": "Ir–N 2.62 Å", "log10_prefactor": 12.6}, {"step": "Ir(Me-amd)(CO)2* → Ir(Me-amd)(CO)* + CO*", "rev-vdW-DF2": [-0.78, 0.4, 9.9, 10.6, 11.1], "r²SCAN+rVV10": [-0.95, 0.37, 10.2, 10.9, 11.3], "optB88-vdW": [-0.71, 0.44, 9.5, 10.2, 10.8], "RPBE": [-0.84, 0.01, 13.0, 13.1, 13.1], "bonds_at_the_saddle": "Ir–C 2.87 Å", "log10_prefactor": 14.1}, {"step": "Ir(Me-amd)(CO)2* → Ir(CH3NC(CH3)NCH2)(CO)2* + H*", "values": "as above"}, {"step": "Ir(Me-amd)(CO)2* → Ir(Me-amd)(CO)2(g)", "rev-vdW-DF2": [3.05, 3.05, -10.7, -5.2, -1.3], "r²SCAN+rVV10": [3.48, 3.48, -15.3, -9.0, -4.6], "optB88-vdW": [3.04, 3.04, -10.6, -5.1, -1.3], "RPBE": [0.93, 0.93, 11.9, 13.1, 13.1], "log10_prefactor": 21.6}], "Al(CH3)2Cl*": [{"step": "Al(CH3)2Cl* → Al(CH3)Cl* + CH3*", "note": "Its top isn't a converged saddle, but is held where a learned potential's was.", "rev-vdW-DF2": [-0.21, 0.16, 12.4, 12.7, 12.9], "r²SCAN+rVV10": [-0.16, 0.23, 11.6, 12.1, 12.4], "optB88-vdW": [-0.23, 0.11, 12.9, 13.1, 13.1], "RPBE": [-0.32, 0.04, 13.0, 13.1, 13.1], "log10_prefactor": 14.1}, {"step": "Al(CH3)2Cl* → Al(CH3)2* + Cl*", "rev-vdW-DF2": [0.28, 8.0, 8.9, 9.6], "r²SCAN+rVV10": [0.23, 0.5, 8.1, 9.0, 9.7], "optB88-vdW": [0.35, 0.56, 7.5, 8.5, 9.3], "RPBE": [0.3, 0.47, 8.4, 9.3, 9.9], "bonds_at_the_saddle": "Al–Cl 4.57 Å", "log10_prefactor": 13.4}, {"step": "Al(CH3)2Cl* → Al(CH3)2Cl(g)", "rev-vdW-DF2": [1.93, 1.93, -1.3, 2.1, 4.5], "r²SCAN+rVV10": [2.2, 2.2, -4.2, -0.3, 2.4], "optB88-vdW": [1.87, 1.87, -0.6, 2.7, 4.9], "RPBE": [0.87, 0.87, 10.0, 11.4, 12.4], "log10_prefactor": 19.1}], "H2*": [{"step": "H2* → 2 H*, with no saddle by assumption", "note": "Many starts of H2* fell apart as they relaxed on the learned potential PET-MAD, so the simulation lets it split and rejoin with no saddle, beside any path that has one. DFT didn't test that.", "reaction_energy_eV": {"rev-vdW-DF2": -1.2, "r²SCAN+rVV10": -1.43, "optB88-vdW": -1.09, "RPBE": -1.04}}, {"step": "H2* → H2(g)", "values": "as above"}, {"step": "H2* → 2 H*", "rev-vdW-DF2": [-1.2, 0.11, 10.2, 10.4, 10.5], "r²SCAN+rVV10": [-1.43, 0.03, 11.0, 11.0, 11.1], "optB88-vdW": [-1.09, 0.13, 10.0, 10.2, 10.3], "RPBE": [-1.04, 0.21, 9.1, 9.5, 9.8], "bonds_at_the_saddle": "H–H 0.77 Å", "log10_prefactor": 11.3}], "Me-amd*": [{"step": "Me-amd* → CH3NC(CH3)NCH2* + H*", "rev-vdW-DF2": [-0.42, 0.67, 7.1, 8.1, 8.8], "r²SCAN+rVV10": [-0.45, 0.64, 7.3, 8.3, 9.0], "optB88-vdW": [-0.41, 0.69, 6.8, 7.9, 8.6], "RPBE": [-0.24, 0.83, 5.4, 6.7, 7.6], "bonds_at_the_saddle": "C–H 1.40 Å", "log10_prefactor": 14.0}], "CO*": [{"step": "CO* → CO(g)", "values": "as above"}, {"step": "CO* → C* + O*", "rev-vdW-DF2": [1.5, 2.81, -17.1, -12.0, -8.4], "r²SCAN+rVV10": [1.54, 3.0, -19.1, -13.7, -9.8], "optB88-vdW": [1.4, 2.82, -17.2, -12.1, -8.5], "RPBE": [2.09, 3.19, -21.1, -15.4, -11.3], "bonds_at_the_saddle": "C–O 1.79 Å", "log10_prefactor": 12.7}], "CH3*": [{"step": "CH3* → CH2* + H*", "rev-vdW-DF2": [-0.05, 0.48, 8.1, 8.8, 9.3], "r²SCAN+rVV10": [-0.17, 0.39, 9.1, 9.6, 10.0], "optB88-vdW": [0.07, 0.62, 6.6, 7.6, 8.2], "RPBE": [0.08, 0.59, 7.0, 7.8, 8.5], "bonds_at_the_saddle": "C–H 1.55 Å", "log10_prefactor": 13.0}, {"step": "CH3* → CH3(g)", "rev-vdW-DF2": [2.04, 2.04, -4.9, -1.3, 1.1], "r²SCAN+rVV10": [1.93, 1.93, -3.6, -0.3, 2.0], "optB88-vdW": [1.99, 1.99, -4.3, -0.9, 1.5], "RPBE": [1.58, 1.58, 0.1, 2.8, 4.6], "log10_prefactor": 16.6}]}, "the_precursor_alone": {"about": "One dose and purge of the precursor on the clean face at 400 °C, in rev-vdW-DF2's simulation.", "gases_given_off_less_taken_up_per_nm2": {"CO(g)": 6500, "Ir(Me-amd)(CO)2(g)": -3200, "CH3NC(CH3)NCH2(g)": 3200, "H2(g)": 1700, "HCN(g)": 94, "C2H2(g)": 42, "HMe-amd(g)": 0.3}, "left_on_each_nm2": {"C2*": 5.1, "Al(Me-amd)*": 2.6, "CN*": 0.82, "Ir*": 0.068}, "one_of_its_routes": "Ir(Me-amd)(CO)2(g) → Ir(s) + CH3NC(CH3)NCH2(g) + 2 CO(g) + 1/2 H2(g)", "steps": [{"step": "Ir(Me-amd)(CO)2(g) → Ir(Me-amd)(CO)2*", "values": "as above"}, {"step": "Ir(Me-amd)(CO)2* → Ir(Me-amd)(CO)* + CO*", "values": "as above"}, {"step": "Ir(Me-amd)(CO)* → Ir(CO)* + Me-amd*", "rev-vdW-DF2": [0.44, 0.5, 7.7, 8.6, 9.2], "r²SCAN+rVV10": [0.55, 7.2, 8.2, 8.9], "optB88-vdW": [0.42, 0.47, 8.0, 8.9, 9.5], "RPBE": [0.2, 0.45, 8.1, 9.0, 9.6], "bonds_at_the_saddle": "Ir–N 2.89 Å", "log10_prefactor": 13.0}, {"step": "Me-amd* → CH3NC(CH3)NCH2* + H*", "values": "as above"}, {"step": "CH3NC(CH3)NCH2* → CH3NC(CH3)NCH2(g)", "values": "as above"}, {"step": "Ir(CO)* → Ir* + CO*", "values": "as above"}, {"step": "CO* → CO(g)", "times": "2", "values": "as above"}, {"step": "2 H* → H2*, with no saddle by assumption", "times": "1/2", "values": "as above"}, {"step": "H2* → H2(g)", "times": "1/2", "values": "as above"}, {"step": "Ir* → Ir(s)", "values": "as above"}]}, "by_thermodynamics": {"about": "Each reactant's most favourable overall reaction by itself or with the film, whatever its rate, among the calculated solids and this network's gases, by rev-vdW-DF2's free energy at 300 °C.", "Ir(Me-amd)(CO)2": {"reaction": "10/3 IrAl(s) + Ir(Me-amd)(CO)2(g) → 2/3 Al2O3(s) + 2 AlN(s) + 13/3 Ir(s) + 15/4 C(s) + 9/4 CH4(g)", "electronic energy, and free energy at 200, 300 and 400 °C with each gas at 1 bar, in eV": {"rev-vdW-DF2": [-9.59, -9.57, -9.53, -9.49], "r²SCAN+rVV10": [-10.18, -10.16, -10.12, -10.07], "optB88-vdW": [-10.24, -10.21, -10.17, -10.13], "RPBE": [-6.48, -6.45, -6.41, -6.37]}, "agreement": "The functionals agree on the sign at 300 °C, where they differ by up to 3.76 eV, or 42% of its mean size."}, "Al(CH3)2Cl": {"reaction": "1/3 IrAl(s) + Al(CH3)2Cl(g) → 1/3 AlCl3(s) + 1/3 IrAl3(s) + 1/2 C(s) + 3/2 CH4(g)", "electronic energy, and free energy at 200, 300 and 400 °C with each gas at 1 bar, in eV": {"rev-vdW-DF2": [-1.32, -1.18, -1.15, -1.12], "r²SCAN+rVV10": [-1.44, -1.29, -1.27, -1.24], "optB88-vdW": [-1.29, -1.14, -1.12, -1.09], "RPBE": [-0.86, -0.71, -0.69, -0.66]}, "agreement": "The functionals agree on the sign at 300 °C, where they differ by up to 0.58 eV, or 55% of its mean size."}, "H2": "none"}, "decomposition_in_the_gas": {"method": "Single points in Gaussian bases in our DFT code, on PBE0-D3(BJ) structures, for the single steps that a search with the learned potential OrbMol-v2 found likeliest. Saddles have transition-state theory's rates, and bonds that break without one a ceiling, from rejoining at every collision. The rates are for 10 Pa of the vapour in 100 Pa of N2, and are forward ones alone, so less is lost where the products rejoin. Surfaces, chains and routes of several steps aren't counted, and can be far faster. Against 5 measured rates of silanes' and aluminium alkyls' eliminations at high pressure, the rates were off by a mean factor of 18.1 in ωB97M-V, 19.8 in PBE0-D3(BJ) and 86.0 in r²SCAN-D4. As free-energy barriers, in ωB97M-V, 8 differences between them of over 0.2 eV (0.68 on average) were 29% off, and 100% had the right sign. So ωB97M-V missed our pass mark (tenfold, with differences under 50% off and 85% right in sign). No transition metal's rate was checked, nor the slowing at low pressure. These rates aren't in the simulation.", "Ir(Me-amd)(CO)2": {"fastest_at_400_°C": "Ir(Me-amd)(CO)2 → Ir(Me-amd)(CO) + CO", "log10 of a ceiling on the calculated channels' forward rate per second at 200, 300 and 400 °C": {"ωB97M-V": [-10.6, -5.5, -1.9], "PBE0-D3(BJ)": [-13.8, -8.2, -4.2], "r²SCAN-D4": [-14.9, -9.1, -5.0], "ωB97M(2)": [-12.5, -7.1, -3.3], "CCSD(T)": [-11.4, -6.2, -2.5]}}, "Al(CH3)2Cl": {"fastest_at_400_°C": "Al(CH3)2Cl → Al(CH3)Cl + CH3", "doubts": ["Some of these results are doubtful; see the notes after them."], "log10 of a ceiling on the calculated channels' forward rate per second at 200, 300 and 400 °C": {"ωB97M-V": [-21.8, -14.8, -9.9], "PBE0-D3(BJ)": [-19.4, -12.7, -8.2], "r²SCAN-D4": [-18.0, -11.5, -7.2], "ωB97M(2)": [-21.3, -14.4, -9.6], "CCSD(T)": [-20.6, -13.8, -9.1]}, "notes_on_the_results": {"doubts": ["The splitting of Al2(CH3)4Cl2 isn't counted as decomposition. In ωB97M-V, 0.942% of the formula units in 10 Pa are single Al(CH3)2Cl at 100 °C, and 100% at 400 °C. The total lacks their reactions with each other, and the oligomers' own channels."]}}, "H2": {"fastest_at_400_°C": "H2 → 2 H", "log10 of a ceiling on the calculated channels' forward rate per second at 200, 300 and 400 °C": {"ωB97M-V": [-39.8, -31.6, -25.8], "PBE0-D3(BJ)": [-38.0, -30.1, -24.5], "r²SCAN-D4": [-39.4, -31.3, -25.6], "ωB97M(2)": [-39.8, -31.6, -25.8], "CCSD(T)": [-40.2, -31.9, -26.1]}}}}, "simulated_growth": {"about": "Simulated every 25 °C. Growth is the metal's atoms a nm² in the last cycle, and counts from 0.15. It's unlimited, as in chemical vapour deposition, if it's over 30 or if a dose of the precursor by itself still deposits over a quarter as much after 200 to 1,900 s of it, on the shared steps, which lack any traps or routes that this cycle's add. That deposit may then still be changing, by tenfold or more. What one reactant deposits otherwise is named at about that share, and etching is a net loss of the metal. Such rates assume an endless supply of gas. Self-limited growth needn't be saturated, since the cycle may clear the residues that stop a reactant by itself. A window is where growth is self-limited, the metal's share of the deposit is within 9 at.% of the film's, the precursor doesn't go on depositing with its residues, and no foreign solid is named. One is named only if it's favoured at the end of every dose (in unlimited growth, of the precursor's), among the elements and the incomplete set of compounds, nearly all binary, that were calculated. The face also has to hold over one atom a nm² of each of its foreign elements, even if only in whole ligands, so a solid may be favoured within a window too. Of several, the one that gains most for each of its atoms is named, though another may be more stable. Where the cycles swing, and no solid passes that test in all of them, one that passes it in over half of them is named. Wherever growth passed those tests as self-limited, up to five cycles were also run with the precursor's dose 100 times as long, and likewise with that of any co-reactant with Al or Zn. The precursor's part of a deposit is its metal, and that co-reactant's is all the rest. Unless that part was then under 4.5 atoms a nm², or under 7.5 times the usual growth, whole runs followed with the dose 10 and 100 times as long, and one that swings gives its mean. A rise from one length to the next is steep if each usual dose's length adds over 0.15 atoms a nm², and over a quarter of the usual growth. Growth doesn't count as self-limited where that part passes 45 atoms a nm² (80 for the precursor on a metal, with a co-reactant of Si or B, or with one of Al or Zn where the precursor alone deposits under 0.15) with or after a steep rise, even if it then levels off. Where the hundredfold dose gave under 45, but over 13.5 and over 22.5 times the usual growth, a dose 1,000 times as long was run too, which counts only if its own rise is steep. All those runs start from the clean face, which a longer dose can poison sooner, so a rise can be missed. The amounts are given up to 400 °C, and not for the further runs. All four functionals put every checked deposition from a halide, a carbonyl or RuO4 too far uphill, by about half of its enthalpy's mean size, so a lack of growth, or etching, may be false even where they agree.", "doubt": "Any metal from the precursor by itself grows at this compound face's rates, though it would soon cover the face, so such growth may be false. As the precursor lands, a ligand already lets go of much of its hold on the metal, so its binding includes that, and its first barriers aren't those of the whole molecule. Whether a search finds such a form is partly chance, and can make similar precursors' binding differ by over 2 eV. The precursor's carbon has no sink in the model's main runs, so any that stays shuts the face, and limits the growth by assumption. A lack of deposition by the precursor alone, or a window's upper end, is therefore no sign that it's stable. In the other limit, if its carbon can also become graphite with no barrier, which may be too easy, the precursor alone first goes on depositing at 125 °C in rev-vdW-DF2. Only bare C atoms and chains become graphite, so any other fragments can jam the face, and delay that by over 100 K. At 125 °C in optB88-vdW the cycles don't settle, but swing, and their mean is given. Such swings need the model's uniform layer, and may not be real.", "rev-vdW-DF2": {"outcomes": {"50 to 100 °C": "no growth of IrAl, with solid Al2O3 favoured", "125 °C": "self-limited growth, off the film's composition, with solid Al2O3 favoured", "150 °C": "unlimited growth, off the film's composition, with solid C favoured", "175 °C": "unlimited growth, with solid AlN favoured", "200 to 650 °C": "unlimited growth, with solid C favoured"}, "°C": [100, 150, 200, 250, 300, 350, 400], "Ir in a cycle": [0.15, 0.8, 15, 210, 970, 2400, 3200], "Al in a cycle": [0.15, 0.29, 15, 210, 970, 2400, 3200], "Ir from the precursor alone, with no sink for its carbon": [0.029, 1.5, 12, 130, 890, 2400, 3200], "Ir from the precursor alone, if its residues can form solids, and its carbon graphite, with no barrier": [0.029, 1.7, 14, 160, 1200, 4400, 10000], "still_changing_in_the_last_cycle": "100 °C", "earlier_cycles_that_did_grow_where_the_last_doesn't,_if_ten_or_more": {"100 °C": 29}, "where_the_layer_swings_from_cycle_to_cycle_so_that_the_last_ones'_mean_is_given": "125 °C", "C left in broken ligands by its first dose": [0.24, 0.43, 1.4, 8.2, 8.8, 9.5, 11], "at_100_°C_where_the_cycles_give_no_growth": {"left_on_each_nm2": {"H*": 5.8, "AlCl*": 4.7, "Ir(CO)2*": 3.5, "Al(Me-amd)*": 1.1}, "most_limiting_step": "CO* → CO(g), in the dose and purge of Ir(Me-amd)(CO)2. Its barrier on the bare face is 2.19 eV. Made ten times faster both ways, it raises the growth a few cycles later from 0.14 to 0.38, the most of 5 tried that pile up no residue. Over the last 20 of 200 more cycles the mean growth is 0.37 with that haste, and 0.14 without."}}, "r²SCAN+rVV10": {"outcomes": {"50 °C": "no growth of IrAl", "75 to 100 °C": "no growth of IrAl, with solid Al2O3 favoured", "125 °C": "self-limited growth, off the film's composition, with solid Al2O3 favoured", "150 °C": "unlimited growth, off the film's composition, with solid AlN favoured", "175 °C": "growth, off the film's composition, with solid Al2O3 favoured; the deposit rises steeply with a longer dose of Ir(Me-amd)(CO)2, to several layers", "200 °C": "unlimited growth, with solid C favoured", "225 to 275 °C": "unlimited growth, with solid AlN favoured", "300 to 650 °C": "unlimited growth, with solid C favoured"}, "°C": [100, 150, 200, 250, 300, 350, 400], "Ir in a cycle": [0.016, 0.88, 5.3, 57, 310, 1400, 3400], "Al in a cycle": [0, 0.096, 4.2, 57, 310, 1400, 3400], "Ir from the precursor alone, with no sink for its carbon": [0.0056, 0.3, 2.4, 32, 270, 1300, 3400], "Ir from the precursor alone, if its residues can form solids, and its carbon graphite, with no barrier": [0.0056, 0.37, 2.5, 41, 350, 1900, 6300], "atoms a nm² in a cycle with longer doses of Ir(Me-amd)(CO)2": {"175 °C": {"times as long": [1, 10, 100], "Ir": [2.4, 7.8, 50], "Al": [0.022, 0.019, 0.032]}}, "still_changing_in_the_last_cycle": "150 °C", "where_the_layer_swings_from_cycle_to_cycle_so_that_the_last_ones'_mean_is_given": "250 °C", "C left in broken ligands by its first dose": [1.5, 1.1, 2.3, 8.7, 8.5, 8.5, 9.4], "at_100_°C_where_the_cycles_give_no_growth": {"left_on_each_nm2": {"H*": 13, "AlH(CH3)*": 4.7, "Ir(CO)2*": 3.4, "Al(CH3)*": 1.3}, "most_limiting_step": "Ir(CO)* → Ir* + CO*, in the dose and purge of H2. Its barrier on the bare face is 0.62 eV. Made ten times faster both ways, it raises the growth a few cycles later from 0.016 to 0.064, the most of 12 tried that pile up no residue. Over the last 20 of 200 more cycles the mean growth is 0.045 with that haste, and 0.016 without. It makes a bare adatom, which real growth may not need."}}, "optB88-vdW": {"outcomes": {"50 to 75 °C": "no growth of IrAl, with solid AlN favoured", "100 °C": "no growth of IrAl, with solid Al2O3 favoured", "125 °C": "self-limited growth, off the film's composition, with solid Al2O3 favoured", "150 to 175 °C": "unlimited growth, off the film's composition, with solid C favoured", "200 to 250 °C": "unlimited growth, with solid AlN favoured", "275 to 650 °C": "unlimited growth, with solid C favoured"}, "°C": [100, 150, 200, 250, 300, 350, 400], "Ir in a cycle": [0.14, 3.9, 9.8, 300, 390, 460, 560], "Al in a cycle": [0, 0.066, 8.4, 300, 390, 470, 560], "Ir from the precursor alone, with no sink for its carbon": [0.024, 1.5, 10, 86, 160, 140, 120], "Ir from the precursor alone, if its residues can form solids, and its carbon graphite, with no barrier": [0.024, 1.6, 14, 150, 580, 1400, 3300], "where_the_layer_swings_from_cycle_to_cycle_so_that_the_last_ones'_mean_is_given": "125 °C", "C left in broken ligands by its first dose": [0.3, 0.036, 0.31, 6.1, 9.7, 10, 11], "at_100_°C_where_the_cycles_give_no_growth": {"left_on_each_nm2": {"H*": 3.7, "Ir(CO)2*": 3.6, "Al(CH3)*": 2.1, "Al(Me-amd)*": 2.0}, "most_limiting_step": "The face is still slowly filling with C and N, of which the doses remove less than they bring."}}, "RPBE": {"outcomes": {"50 °C": "no growth of IrAl, with solid C favoured", "75 to 100 °C": "no growth of IrAl", "125 to 275 °C": "unlimited growth, off the film's composition, with solid C favoured", "300 to 325 °C": "unlimited growth, off the film's composition", "350 to 375 °C": "unlimited growth, off the film's composition, with solid C favoured", "400 to 525 °C": "unlimited growth, with solid C favoured", "550 to 650 °C": "unlimited growth"}, "°C": [100, 150, 200, 250, 300, 350, 400], "Ir in a cycle": [0.023, 0.48, 3.9, 20, 63, 170, 430], "Al in a cycle": [0, 0, 0.11, 0.49, 18, 120, 370], "Ir from the precursor alone, with no sink for its carbon": [0.02, 0.27, 3.4, 19, 63, 170, 420], "Ir from the precursor alone, if its residues can form solids, and its carbon graphite, with no barrier": [0.02, 0.27, 3.4, 19, 63, 170, 430], "where_the_layer_swings_from_cycle_to_cycle_so_that_the_last_ones'_mean_is_given": "375 to 400 °C", "C left in broken ligands by its first dose": [0, 0, 0, 0, 0, 0, 0], "at_100_°C_where_the_cycles_give_no_growth": {"left_on_each_nm2": {"Al(CH3)*": 5.6, "CO*": 4.1, "H*": 0.64, "AlCl*": 0.37}, "most_limiting_step": "CO* → CO(g), in the dose and purge of Al(CH3)2Cl. Its barrier on the bare face is 1.85 eV. Made ten times faster both ways, it raises the growth a few cycles later from 0.023 to 0.088, the most of 9 tried that pile up no residue. Over the last 20 of 200 more cycles the mean growth is 0.091 with that haste, and 0.023 without."}}, "rev-vdW-DF2, if every adsorbate crowds every other": {"50 to 225 °C": "no growth of IrAl", "250 to 375 °C": "unlimited growth, off the film's composition, with solid C favoured", "400 to 425 °C": "unlimited growth, with solid C favoured", "450 to 650 °C": "unlimited growth, off the film's composition, with solid C favoured"}, "rev-vdW-DF2, if a metal atom can join or leave the film with one halogen, as at a kink": {"50 to 100 °C": "no growth of IrAl, with solid Al2O3 favoured", "125 °C": "self-limited growth, off the film's composition, with solid Al2O3 favoured", "150 °C": "unlimited growth, off the film's composition, with solid C favoured", "175 °C": "unlimited growth, with solid AlN favoured", "200 to 650 °C": "unlimited growth, with solid C favoured"}}, "one_simulated_cycle": {"about": "The mean of the last 28 of the 100 cycles, which swing, of rev-vdW-DF2's simulation at 125 °C, on each nm². Only the largest amounts are given.", "doses": [{"dose": "Ir(Me-amd)(CO)2", "gases_given_off_less_taken_up": {"CO(g)": 2.1, "Ir(Me-amd)(CO)2(g)": -1.2, "CH3NC(CH3)NCH2(g)": 1.1, "H2(g)": 0.84, "Al(Me-amd)Cl2(g)": 0.015, "CH4(g)": 0.011, "HCN(g)": 0.0053}, "left_after_its_purge": {"H*": 3.8, "Ir(CO)2*": 3.2, "Al(Me-amd)*": 3.1, "CN*": 0.43, "CO*": 0.41, "CNH*": 0.074}, "change_in_solids": {"Ir(s)": 0.24}}, {"dose": "Al(CH3)2Cl", "gases_given_off_less_taken_up": {"H2(g)": 0.57, "CO(g)": 0.22, "Al(CH3)2Cl(g)": -0.11, "CH4(g)": 0.062, "Al(CH3)Cl2(g)": 0.035, "Al(Me-amd)Cl2(g)": 0.0073}, "left_after_its_purge": {"Al(Me-amd)*": 3.2, "H*": 2.9, "Ir(CO)2*": 2.7, "CO*": 1.1, "CN*": 0.45, "C2H2*": 0.062}, "change_in_solids": {"Ir(s)": 0.48}}, {"dose": "H2", "gases_given_off_less_taken_up": {"H2(g)": -0.86, "CO(g)": 0.11, "C2H4(g)": 0.067, "AlH2(Me-amd)(g)": 0.05}, "left_after_its_purge": {"H*": 4.2, "Al(Me-amd)*": 3.0, "Ir(CO)2*": 2.2, "CO*": 2.0, "CN*": 0.4, "AlH(Me-amd)*": 0.11}, "change_in_solids": {"Ir(s)": 0.49}}]}, "simulated_window_up_to_400_°C": {"rev-vdW-DF2": "none", "r²SCAN+rVV10": "none", "optB88-vdW": "none", "RPBE": "none", "agreement": "No functional has one.", "rev-vdW-DF2, if every adsorbate crowds every other": "none", "rev-vdW-DF2, if the steps whose tops weren't found have no barrier": "none", "rev-vdW-DF2, if a metal atom can join or leave the film with one halogen, as at a kink": "none", "self-limited growth, without the window's other conditions": {"rev-vdW-DF2": "125 °C", "r²SCAN+rVV10": "125 °C", "optB88-vdW": "125 °C", "RPBE": "none"}}}